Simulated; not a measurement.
{"formula": "Y4C3", "space_group": "I-43d", "property": "lattice thermal conductivity", "of": {"temperature_K": 300}, "method": {"name": "the phonons' Boltzmann equation with three-phonon, four-phonon and isotope scattering, and wave-like tunnelling between branches, on forces from r²SCAN", "program": "The DFT code, phono3py 4.13 and FourPhonon 1.3, with our own scripts for the force constants", "known_error": "In our test of r²SCAN near 300 K on 44 crystals that are bonded in three dimensions, it lay typically 13% above single crystals' measured values and 50% above polycrystals', and one in ten was off by a factor of 2."}, "notes": ["The conductivity is a mean over directions, for the perfect lattice as it is at 0 K, whether or not that survives to this temperature.", "The force constants were fitted to the forces in 56 randomly displaced supercells, with Born charges found by perturbation theory with r²SCAN.", "The strongest bonds set the cubic forces' share, which says little of a loosely held atom.", "The carriers' medians are weighted by the heat that each mode carries, and that of the free path needn't be the product of the other two. These medians follow whichever modes still carry the heat, so more scattering can raise them.", "Branches are counted from the lowest at each wavevector.", "The phonons' mesh has 729 wavevectors, and a listed mode's share of the heat is that of all its equivalent wavevectors together. The modes nearest Γ also stand for the longer waves that the mesh misses, so their shares, and those of the lowest frequencies, depend on the mesh. The four-phonon rates are sampled at random, so the lifetime and share of a mode that is scattered mostly that way can be far off.", "Tunnelling between branches is in the conductivity, and is left out of the shares of the heat and of the medians.", "The grains' walls are taken to scatter every phonon.", "Wavevectors q are in the reciprocal axes of the conventional cell.", "The remaining notes are on the crystal's structure and ground state.", "In an intermetallic compound, boride, carbide or silicide of a transition metal, the gap in r²SCAN can be too wide as well as too narrow."], "structure": {"cell": {"a": 7.879}, "sites": [["Y", "16c", 0.0447, 0.0447, 0.0447], ["C", "12a", 0.375, 0, 0.25]], "relaxed_in": "r²SCAN", "starting_structure": "a calculated one from the Alexandria database"}, "values": {"conductivity_W_per_m_K": 3.9, "isotopically_pure_conductivity_W_per_m_K": 3.9, "conductivity_in_100_nm_grains_W_per_m_K": 3.4, "frequency_below_which_heat_is_carried_in_100_nm_grains_cm-1": {"50%": 115, "90%": 219}, "percent_of_heat_by_the_lowest_three_branches_in_100_nm_grains": 40, "lattice_thermal_diffusivity_mm2_per_s": 1.9, "isochoric_heat_capacity_MJ_per_m3_K": 2.03, "heat_carriers": {"median_free_path_nm": 5.8, "median_speed_km_per_s": 2.3, "median_lifetime_ps": 2.6, "percent_of_heat_capacity_that_carries_half_the_heat": 6.0}, "frequency_below_which_heat_is_carried_cm-1": {"50%": 92, "90%": 211}, "percent_of_heat_by_frequency_cm-1": {"0 to 25": 12, "25 to 50": 15, "50 to 75": 15, "75 to 100": 10, "100 to 125": 8, "125 to 150": 13, "150 to 175": 8, "175 to 200": 5, "200 to 225": 6, "225 to 250": 3, "over 250": 5}, "percent_of_heat_by_branch": {"1": 10, "2": 25, "3": 13, "4": 3, "5": 2, "6": 2, "7 to 42": 46}, "modes_that_carry_the_most_heat": [{"branch": 2, "at": "q = (1/9, 1/9, 0)", "equivalent_wavevectors": 12, "frequency_cm-1": 19, "speed_km_per_s": 2.8, "lifetime_ps": 82, "percent_of_heat": 9.9}, {"branch": 3, "at": "q = (1/9, 1/9, 0)", "equivalent_wavevectors": 12, "frequency_cm-1": 31, "speed_km_per_s": 4.7, "lifetime_ps": 11, "percent_of_heat": 3.7}, {"branch": 2, "at": "q = (1/3, 2/9, 1/9)", "equivalent_wavevectors": 48, "frequency_cm-1": 48, "speed_km_per_s": 3.0, "lifetime_ps": 6.6, "percent_of_heat": 2.3}, {"branch": 3, "at": "q = (2/9, 1/9, 1/9)", "equivalent_wavevectors": 24, "frequency_cm-1": 56, "speed_km_per_s": 4.7, "lifetime_ps": 4.5, "percent_of_heat": 2.3}, {"branch": 2, "at": "q = (2/9, 1/9, 1/9)", "equivalent_wavevectors": 24, "frequency_cm-1": 29, "speed_km_per_s": 2.9, "lifetime_ps": 11, "percent_of_heat": 2.1}, {"branch": 2, "at": "q = (1/3, 1/9, 0)", "equivalent_wavevectors": 24, "frequency_cm-1": 40, "speed_km_per_s": 2.9, "lifetime_ps": 9.8, "percent_of_heat": 1.6}, {"branch": 2, "at": "q = (2/9, 2/9, 0)", "equivalent_wavevectors": 12, "frequency_cm-1": 38, "speed_km_per_s": 2.8, "lifetime_ps": 17, "percent_of_heat": 1.4}, {"branch": 2, "at": "q = (4/9, 1/9, 1/9)", "equivalent_wavevectors": 24, "frequency_cm-1": 55, "speed_km_per_s": 3.1, "lifetime_ps": 5.0, "percent_of_heat": 0.9}], "heat_capacity_weighted_anharmonic_linewidth_percent_of_frequency": 2.2, "cubic_forces_at_classical_thermal_displacements_percent_of_harmonic": 14, "four_phonon_percent_of_heat_carrying_phonons_scattering": 27, "tunnelling_percent_of_conductivity": 16}, "ground_state": {"method": "r²SCAN", "program": "dft", "energy_above_hull_meV_per_atom": 52, "magnetic_order": "none"}, "notes_on_the_results": {"notes": ["The conductivity would be 38% higher without four-phonon scattering, and 2% lower in the relaxation-time approximation.", "Our own correction for the longest sound waves, which phono3py's mesh samples poorly, gives 6% of the conductivity.", "Tunnelling isn't calculated again for the mean values without four-phonon scattering, with one isotope of each element and in grains, but is held at 0.61 W/(m K).", "By the fitted force constants, the lowest optical mode at Γ is 72 cm⁻¹, with 69% of its kinetic energy on Y and 31% on C; and the lowest mode of the waves that double the cell, at N, is 58 cm⁻¹, moving the atoms mostly across the wavevector, with 78% of its kinetic energy on Y and 22% on C.", "A separate calculation of its harmonic spectrum, by frozen waves, found no imaginary mode at its own wavevectors."]}, "run_times": {"this_property": ["Drawing of randomly displaced supercells: 1 s on 4 vCPUs (AMD EPYC).", "r²SCAN single point, 60 runs: from 6 s (42 atoms, 9 k-points) to 34 s (70 atoms, 16 k-points) on 16 vCPUs (AMD EPYC), summing to 16 min.", "r²SCAN DFPT permittivity and Born charges with their ground state (14 atoms, 6×6×6 k-mesh, further k-points of its own for the field's response): 38 s on 16 vCPUs (AMD EPYC).", "phono3py and FourPhonon, phonon Boltzmann transport with three-phonon scattering and randomly sampled four-phonon processes, after a fit of force constants to given forces (14 atoms, 729 three-phonon q-points): 1.8 min on 16 vCPUs (Intel Xeon).", "Together these used 4.9 vCPU-hours."]}}